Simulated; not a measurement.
{"formula": "Ni2InSnO6", "space_group": "R3", "property": "relaxed structure and formation energy", "method": {"name": "r²SCAN+U (U = 2.4 eV on Ni)", "program": "dft", "known_error": "On oxides and halides with a U in our tests, it missed measured formation enthalpies by 0.03 eV per atom and volumes by 1% on average. Its competing phases and elements may have used any of our builds. Put on one zero, their energies agreed within 0.13 meV per atom in nine of ten, but about one magnetic run in fifty ended in another state."}, "notes": ["A learned potential took the relaxation's first steps, and DFT finished it. No distortion of lower symmetry was looked for, except any that an order of spins or orbitals brings, so the crystal may be unstable against one.", "The values with spin–orbit coupling rest on a further run, with no atom moved and the spins started along c. All the others leave it out.", "The hull is built from a list of measured and predicted phases of these elements, in the same method. Most of those were relaxed by a learned potential and then loosely by DFT, which in a few left the potential's cell as it was.", "The energies of the metals with a U, and of O₂, F₂ and Cl₂, each have a shift that is fitted to measured formation enthalpies.", "The states at the Fermi level are averaged over about 0.1 eV.", "A label such as Ni1 counts that element's sites, in the structure's order.", "Our list of phases has no other structure of this formula, so none was compared.", "r²SCAN+U can choose the wrong magnetic order, or give one to a crystal that really has none."], "caution": "Some of these results are doubtful; see the notes after them.", "values": {"formation_energy_eV_per_atom": -1.521, "energy_above_hull_meV_per_atom": 54, "band_gap_eV": 0.0, "states_at_fermi_level_per_eV_per_atom": 0.2, "unenhanced_sommerfeld_coefficient_mJ_per_K2_per_mol_of_atoms": 0.47, "density_g_per_cm3": 6.8, "volume_Å3_per_atom": 10.91, "magnetic_order": "ferromagnetic", "kind_of_order_is_decided_in_this_method": false, "net_moment_μB_per_formula_unit": 3.0, "formation_energy_with_spin_orbit_eV_per_atom": -1.518, "band_gap_with_spin_orbit_eV": 0.0, "states_at_fermi_level_with_spin_orbit_per_eV_per_atom": 0.2, "dimensions_of_bonding": 3, "is_polar": true, "nearest_neighbours_Å": {"Ni–O": 1.99, "Sn–O": 2.04, "In–O": 2.11}, "neighbours": {"Ni1": "6 O (3 at 1.99 and 3 at 2.05 Å) [NiO₆ octahedron, angles 84 to 98°]", "Ni2": "6 O (3 at 2.01 and 3 at 2.07 Å) [NiO₆ octahedron, angles 80 to 98°]", "In": "6 O (3 at 2.11 and 3 at 2.26 Å) [InO₆ octahedron, angles 75 to 108°]", "Sn": "6 O (3 at 2.04 and 3 at 2.12 Å) [SnO₆ octahedron, angles 78 to 105°]", "O1": "2 Ni at 2.01 and 2.05 Å, 1 Sn at 2.04 Å and 1 In at 2.26 Å", "O2": "2 Ni at 1.99 and 2.07 Å, 1 In at 2.11 Å and 1 Sn at 2.12 Å"}, "shortest_distances_of_other_pairs_Å": {"Ni–Sn": 2.85, "Ni–In": 2.9, "In–Sn": 3.74, "Ni–Ni": 3.77}, "lowest_mixture_of_other_formulas": [{"formula": "Ni7O8", "space_group": "Fm-3m", "share_of_atoms": 0.429, "formation_energy_eV_per_atom": -1.166, "structure_is_from": "our own calculations"}, {"formula": "SnO2", "space_group": "P4_2/mnm", "share_of_atoms": 0.3, "formation_energy_eV_per_atom": -1.968, "structure_is_from": "the Materials Project"}, {"formula": "In2O3", "space_group": "Ia-3", "share_of_atoms": 0.25, "formation_energy_eV_per_atom": -1.94, "structure_is_from": "the Materials Project"}, {"formula": "O2", "share_of_atoms": 0.021}], "energy_above_that_mixture_meV_per_atom": 54}, "structure": {"cell": {"a": 5.208, "c": 13.928}, "sites": [["Ni", "3a", 0, 0, 0], ["Ni", "3a", 0, 0, 0.4967], ["In", "3a", 0, 0, 0.2083], ["Sn", "3a", 0, 0, 0.7015], ["O", "9b", 0.0148, 0.3119, 0.0931], ["O", "9b", 0.0238, 0.6353, 0.263]], "relaxed_in": "r²SCAN+U (U = 2.4 eV on Ni)", "before_relaxation": {"source": "a calculated one from the Alexandria database", "space_group": "R3", "cell": {"a": 5.279, "c": 14.104}, "sites": [["Ni", "3a", 0, 0, 0], ["Ni", "3a", 0, 0, 0.4966], ["In", "3a", 0, 0, 0.2088], ["Sn", "3a", 0, 0, 0.7021], ["O", "9b", 0.0142, 0.3113, 0.0939], ["O", "9b", 0.0246, 0.6363, 0.2635]]}}, "notes_on_the_results": {"notes": ["Through its 6 O, Ni1 shares a face with 1 In, edges with 3 Sn, and corners with 6 Ni (Ni–O–Ni 136 to 141°) and 3 In. Through its 6 O, Ni2 shares a face with 1 Sn, edges with 3 In, and corners with 6 Ni (Ni–O–Ni 136 to 141°) and 3 Sn. Through its 6 O, In shares a face with 1 Ni, edges with 3 Ni, and corners with 3 Ni and 6 Sn. Through its 6 O, Sn shares a face with 1 Ni, edges with 3 Ni, and corners with 3 Ni and 6 In.", "The formation energy is relative to Ni's fitted energy, tetragonal In, grey Sn and O₂'s fitted energy.", "The magnetic order is undecided, since the lowest states are too close to rank with confidence.", "The gap depends on the order: in r²SCAN+U and on the same k-points, another state, with opposed spins and no net moment, has a gap of 0.50 eV.", "The Ni ions lie on a symmetry axis and, by a rough count from the net moment, may have their d level partly filled, and no run started from a Jahn–Teller distortion that alternates from ion to ion. So r²SCAN+U could have missed a gap that needs such a distortion, or an order of the orbitals or charges.", "Occupations of the d shells' natural orbitals, out of 1 for each spin, with U = 2.4 eV on Ni: Ni1, majority 1.00 × 3, 0.91 × 2 and minority 1.00 × 3, 0.19 × 2; Ni2, majority 1.00 × 3, 0.94 × 2 and minority 1.00 × 3, 0.18 × 2.", "The electrons with a U may settle in several states, and this is the lowest that a search found in this cell.", "Its electrons could fill whole bands, but these overlap the next by at least 0.78 eV.", "The crystal comes out as a metal with its U, which suits insulators: a U favours moments, and an order of charges or orbitals that would open a gap can be missed."]}, "run_times": {"relaxation_and_ground_state": ["The learned potential PET-OMat, first guess at the structure, which DFT may not use (10 atoms): 10 s on 4 vCPUs (AMD EPYC).", "r²SCAN+U single point, 7 runs (10 atoms): from 7 s (4×4×4 k-mesh, spin-polarised, light settings) to 30 s (320 k-points, spin-polarised, light settings) on 4 vCPUs (AMD EPYC), summing to 1.7 min.", "r²SCAN+U single point, 16 runs (spin-polarised): from 9 s (10 atoms, 392 k-points, light settings) to 5.7 min (40 atoms, 256 k-points) on 16 vCPUs (AMD EPYC), summing to 13 min.", "r²SCAN+U search for the lowest filling of the orbitals, 3 runs (spin-polarised, light settings): from 13 s (10 atoms, 25 k-points) to 78 s (20 atoms, 12 k-points) on 4 vCPUs (AMD EPYC), summing to 1.7 min.", "r²SCAN+U relaxation, 5 runs (spin-polarised): from 21 s (10 atoms, 7×7×7 k-mesh, 6 steps) to 5.6 min (40 atoms, 100 k-points, 19 steps) on 16 vCPUs (AMD EPYC), summing to 12 min.", "r²SCAN+U single point with band energies, 2 runs (10 atoms, 1,024 k-points, spin-polarised): 22 s (bands at 22 k-points) and 41 s (bands at 350 k-points) on 16 vCPUs (AMD EPYC).", "r²SCAN+U single point with density of states (10 atoms, 196 k-points, 1,568-point k-mesh for the density of states, spin-polarised): 25 s on 16 vCPUs (AMD EPYC).", "r²SCAN+U+SOC single point with density of states (10 atoms, 196 k-points, 1,568-point k-mesh for the density of states): 68 s on 16 vCPUs (AMD EPYC).", "Together these used 7.6 vCPU-hours."]}}